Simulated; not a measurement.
{"formula": "SrIrPd2Al4", "space_group": "R-3m", "property": "relaxed structure and formation energy", "method": {"name": "r²SCAN", "program": "dft", "known_error": "On alloys and other crystals with few anions or none in our tests, it missed measured formation enthalpies by 0.05 eV per atom and volumes by 1.5% on average. Its competing phases and elements may have used any of our builds. Put on one zero, their energies agreed within 0.13 meV per atom in nine of ten, but about one magnetic run in fifty ended in another state."}, "notes": ["A learned potential took the relaxation's first steps, and DFT finished it. No distortion of lower symmetry was looked for, except any that an order of spins or orbitals brings, so the crystal may be unstable against one.", "The values with spin–orbit coupling rest on a further run, with no atom moved. All the others leave it out.", "The hull is built from a list of measured and predicted phases of these elements, in the same method. Most of those were relaxed by a learned potential and then loosely by DFT, which in a few left the potential's cell as it was.", "In our tests the cohesive energies of 22 transition metals missed by 0.4 eV per atom on average, and a compound carries its elements' errors in proportion.", "The states at the Fermi level are averaged over about 0.1 eV.", "A label such as Al1 counts that element's sites, in the structure's order.", "The formation energy is relative to fcc Sr (ferromagnetic in r²SCAN, unlike the real metal; the moments lower that metal by about 8 meV per Sr atom), fcc Ir, fcc Pd (ferromagnetic in r²SCAN, unlike the real metal; the moments lower that metal by about 10 meV per Pd atom) and fcc Al.", "Our list of phases has no other structure of this formula, so none was compared."], "structure": {"cell": {"a": 4.247, "c": 28.824}, "sites": [["Sr", "3a", 0, 0, 0], ["Ir", "3b", 0, 0, 0.5], ["Pd", "6c", 0, 0, 0.2287], ["Al", "6c", 0, 0, 0.1375], ["Al", "6c", 0, 0, 0.4118]], "relaxed_in": "r²SCAN", "before_relaxation": {"source": "a calculated one from the Alexandria database", "space_group": "R-3m", "cell": {"a": 4.283, "c": 28.644}, "sites": [["Sr", "3a", 0, 0, 0], ["Ir", "3b", 0, 0, 0.5], ["Pd", "6c", 0, 0, 0.2303], ["Al", "6c", 0, 0, 0.1372], ["Al", "6c", 0, 0, 0.4107]]}}, "values": {"formation_energy_eV_per_atom": -0.75, "energy_above_hull_meV_per_atom": 77, "cohesive_energy_eV_per_atom": 4.69, "band_gap_eV": 0.0, "states_at_fermi_level_per_eV_per_atom": 0.46, "unenhanced_sommerfeld_coefficient_mJ_per_K2_per_mol_of_atoms": 1.08, "density_g_per_cm3": 6.65, "volume_Å3_per_atom": 18.76, "magnetic_order": "none", "formation_energy_with_spin_orbit_eV_per_atom": -0.742, "band_gap_with_spin_orbit_eV": 0.0, "states_at_fermi_level_with_spin_orbit_per_eV_per_atom": 0.46, "dimensions_of_bonding": 3, "is_polar": false, "nearest_neighbours_Å": {"Ir–Al": 2.54, "Pd–Al": 2.57, "Sr–Al": 3.34}, "neighbours": {"Sr": "6 Al at 3.34 Å [octahedron, angles 79 to 101°]", "Ir": "8 Al (2 at 2.54 and 6 at 2.59 Å) and 6 Pd at 3.03 Å", "Pd": "7 Al (3 at 2.57 and 4 at 2.63 Å) and 3 Ir at 3.03 Å", "Al1": "3 Ir at 2.59 Å, 4 Pd at 2.63 Å and 6 Al (3 at 2.97 and 3 at 2.98 Å)", "Al2": "1 Ir at 2.54 Å, 3 Pd at 2.57 Å, 3 Al at 2.98 Å and 3 Sr at 3.34 Å"}, "shortest_distances_of_other_pairs_Å": {"Sr–Pd": 3.89}, "lowest_mixture_of_other_formulas": [{"formula": "Sr2Pd4Al5", "space_group": "Pnma", "share_of_atoms": 0.55, "formation_energy_eV_per_atom": -0.77, "structure_is_from": "the Materials Project"}, {"formula": "IrAl", "space_group": "Pm-3m", "share_of_atoms": 0.175, "formation_energy_eV_per_atom": -1.037, "structure_is_from": "the Materials Project"}, {"formula": "Sr2Ir3Al9", "space_group": "Cmcm", "share_of_atoms": 0.175, "formation_energy_eV_per_atom": -0.737, "structure_is_by_analogy": true}, {"formula": "PdAl", "space_group": "P2_13", "share_of_atoms": 0.1, "formation_energy_eV_per_atom": -0.926, "structure_is_from": "the Materials Project"}], "energy_above_that_mixture_meV_per_atom": 77}, "notes_on_the_results": {"notes": ["No lower state came from starting with parallel or opposed spins."]}, "run_times": {"relaxation_and_ground_state": ["The learned potential PET-MAD, first guess at the structure, which DFT may not use (8 atoms): 10 s on 4 vCPUs (Intel Xeon).", "r²SCAN single point, 7 runs: from 7 s (8 atoms, 81 k-points, spin-polarised) to 26 s (16 atoms, 128 k-points, spin-polarised, light settings) on 4 vCPUs (AMD EPYC), summing to 90 s.", "r²SCAN single point, 2 runs (16 atoms, 128 k-points, spin-polarised, light settings): 8 to 15 s each on 16 vCPUs (AMD EPYC).", "r²SCAN relaxation, 2 runs (8 atoms): 10 s (338 k-points, 6 steps) and 11 s (722 k-points, 4 steps) on 16 vCPUs (AMD EPYC).", "r²SCAN single point with band energies (8 atoms, 392 k-points, bands at 180 k-points): 8 s on 16 vCPUs (AMD EPYC).", "r²SCAN single point with density of states (8 atoms, 121 k-points, 968-point k-mesh for the density of states): 13 s on 4 vCPUs (AMD EPYC).", "r²SCAN+SOC single point with density of states (8 atoms, 121 k-points, 968-point k-mesh for the density of states): 15 s on 16 vCPUs (AMD EPYC).", "Together these used 25 vCPU-minutes."]}}